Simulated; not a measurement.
{"formula": "Sc3Au2Hg3", "space_group": "P-62m", "property": "orbital make-up of the electronic states", "method": {"name": "r²SCAN, with Löwdin's projections of the states", "program": "our DFT code", "known_error": "In our tests on 61 crystals, our DFT code and VASP agreed within 0.05 eV on a centre and 1 point on a share nine times in ten, but another choice of orbitals often changes a share by 10 to 60% of itself, and typically moves a centre by 0.1 eV, or by 0.3 for an early metal's d and 0.7 for a metal's p."}, "notes": ["Our DFT code projects the states on free atoms' orbitals, made orthogonal by Löwdin's method, and our own script averages over energy, so counts and shares are approximate.", "A shell's centre is the mean energy of the middle 80% of its filled states, over all its element's atoms, and its marks are the means around their 10% and 90% points. Its count includes its share of the bonds, so a formally empty shell has one too.", "Energies are from the Fermi level, and states are counted down to −12 eV, or −17 for Sc 3d and Hg 5d. A shell may have gaps between its marks, so its centre is a mean and needn't be a level. Weight in a distant band can pull a mark far out, and the centre too.", "Densities of states are of both spins, and are converged to about 5%, except beside narrow peaks and in dips. Those at the Fermi level are averaged over about 0.1 eV, so beside a steep edge they take in its tail.", "The rest of the states lies in shells that aren't named, such as most elements' outer s, or in no orbital, as between the atoms. Most metals' empty p shells aren't projected on, so their neighbours' counts and shares take in part of that weight.", "The d shell of Sc is wide enough to take in part of the neighbours' states, so its weight in the filled states and at the Fermi level can be too high.", "These states are calculated without spin–orbit coupling, which would split Au 5d and Hg 5d."], "structure": {"cell": {"a": 7.499, "c": 3.388}, "sites": [["Sc", "3f", 0.4097, 0, 0], ["Au", "2d", "1/3", "2/3", 0.5], ["Hg", "3g", 0.7681, 0, 0.5]], "relaxed_in": "r²SCAN", "starting_structure": "a calculated one from the Alexandria database"}, "values": {"filled_shells": {"Sc 3d": {"electrons_per_atom": 2.0, "centre_eV": -2.16, "lower_mark_eV": -6.4, "upper_mark_eV": -0.2}, "Au 5d": {"electrons_per_atom": 9.6, "centre_eV": -5.4, "lower_mark_eV": -6.6, "upper_mark_eV": -4.6}, "Hg 5d": {"electrons_per_atom": 9.9, "centre_eV": -7.71, "lower_mark_eV": -8.3, "upper_mark_eV": -6.7}}, "states_at_the_fermi_level_per_eV_per_atom": 0.7, "mean_states_per_eV_per_atom_in_ranges_from_the_fermi_level": {"−1.5 to 0 eV": 0.52, "−0.3 to 0 eV": 0.77, "0 to 0.3 eV": 0.57, "0 to 1.5 eV": 0.78}, "shares_at_the_fermi_level_percent": {"Sc 3d": 61, "Au 5d": 2, "Hg 5d": 1, "the rest": 35}, "states_at_the_fermi_level_per_eV_per_atom_of_its_element": {"Sc 3d": 1.15, "Au 5d": 0.069, "Hg 5d": 0.025}}, "ground_state": {"method": "r²SCAN", "program": "our DFT code", "energy_above_hull_meV_per_atom": 0, "magnetic_order": "none"}, "notes_on_the_results": {"notes": ["Within 1.5 eV of the Fermi level the density of states, per eV and atom and averaged over about 0.1 eV, is highest (1.51) at +0.80 eV. It stays above half of that from +0.63 to +0.97 eV. Within 1.5 eV of the Fermi level it is lowest (0.27) at the lower end of that range."]}, "run_times": {"this_property": ["Our DFT code, r²SCAN single point with density of states (8 atoms, 396 k-points, 1,900-point k-mesh for the density of states): 1.8 min on 4 vCPUs (Intel Xeon)."]}}